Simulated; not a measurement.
{"formula": "MgRhSb", "space_group": "F-43m", "property": "Bader charges", "method": {"name": "r²SCAN, with Bader's analysis of the density", "program": "our DFT code", "known_error": "In our tests on over 100 crystals, our DFT code's and VASP's mean charges of an element differed by 0.01 e in the median, and by about 0.3 e at most, in perchlorates, where our DFT code's match a calculation with all the electrons."}, "notes": ["A Bader charge is not an oxidation state: in a salt it's usually smaller, and in an alloy it also counts how the atoms share the space.", "Our own script averages the atoms' charges, and gives any maximum of the density on a bond between two like atoms of a non-metal or metalloid to those atoms.", "Electrons between the atoms, as in an electride, count as an atom's unless the density has a maximum there.", "The values leave out spin–orbit coupling."], "values": {"mean_charges_e": {"Mg": 1.59, "Rh": -1.41, "Sb": -0.19}, "mean_basin_volumes_Å3": {"Mg": 6.1, "Rh": 25.6, "Sb": 28.0}}, "structure": {"cell": {"a": 6.201}, "sites": [["Mg", "4a", 0, 0, 0], ["Rh", "4c", 0.25, 0.25, 0.25], ["Sb", "4b", 0.5, 0.5, 0.5]], "relaxed_in": "r²SCAN", "starting_structure": "a calculated one, made by putting other elements into a structure from the Materials Project or the Crystallography Open Database and relaxing it with the learned potential PET-OMat"}, "ground_state": {"method": "r²SCAN", "program": "our DFT code", "energy_above_hull_meV_per_atom": 31, "magnetic_order": "none"}, "run_times": {"this_property": ["Our DFT code, r²SCAN single point with Bader charges (3 atoms, 15×15×15 k-mesh): 8 s on 4 vCPUs (AMD EPYC)."]}}